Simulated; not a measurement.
{"film": "hydrogenated amorphous carbon (a-C:H) with 36% H", "guest": "Sr", "charge": "+1", "method": "Plane-wave PAW DFT in our DFT code, at Γ, in fixed periodic cells with one added atom of the guest. Many starts were proposed by a learned potential, and r²SCAN found every structure here, with a cutoff of 330 eV, coarse grids and a held total spin. Energies are single points at those structures, with a free spin and the program's search for lower electronic states, in r²SCAN, r²SCAN+rVV10 and PBEsol at 570 eV, and in HSE06 and DD-PBE0 at 510 eV. (The cutoffs are smooth, and the program's warnings quote their upper ends, 10% higher.) Another method may prefer another site, spin or path than r²SCAN's. DD-PBE0 is PBE0 with 1/ε∞ of exact exchange, here 0.27. A full shell with a wide gap was tested for a magnetic state only in r²SCAN. There is no spin–orbit coupling, and no thermal or zero-point term. A cell's highest filled and lowest empty Kohn–Sham levels are given where they lie at the guest, shifted for its images, which can put them outside the gap.", "cells": "The film is modelled by 5 periodic cells, with no surface, which were chosen from 12 for a low energy and a wide gap. Each was built from chosen groups, with no dangling bond, by Wooten, Winer and Weaire's bond switching on our own rough springs, at a chosen 1.75 g/cm³, so its chemistry is assumed, and a deposited film has more defects. The learned potential PET-MAD-S 1.6 then relaxed each, with or without a brief anneal, and kept whichever of 20 or more local disturbances lowered it, and r²SCAN+rVV10 relaxed it to zero stress. This record uses 2 of them.", "check_against_measurements": "This film and charge haven't been checked. In the method's main check, which it missed, singly charged ions' barriers in SiO₂ and As₂Se₃ were about a quarter too low. Six looser comparisons were from 56% too low to 31% too high, and four disputed or doubtful measurements were missed by factors of 2 to 9.", "known_errors": "Cells' barriers scatter by a median 21% of their mean. A missed chain leaves a barrier too high, and a missed site too low. Searched twice as hard from another seed, 11 barriers under 2.8 eV moved by a mean of 7% (37% at worst). Higher ones are usually too high: 11 moved by a mean of 12% (39% at worst), mostly downwards. The RPA, at r²SCAN's structures, differed from 113 full shells' barriers by a mean of 4%, and VASP's r²SCAN from 14 barriers by 1%. In cells four times as large, 9 barriers at charge +1 moved by a mean of 1.4%, and 3 other saddles weren't found again. Real films have rarer and deeper traps, and other defects, than a few small cells do.", "film_alone": {"atoms_in_a_cell": {"C": 96, "H": 54}, "density_g_per_cm3": 1.75, "r²SCAN_permittivity_at_Γ_as_a_median_of_three_cells": {"static": 3.82, "optical": 3.73}, "gap_at_Γ_eV": {"r²SCAN": 2.42, "r²SCAN+rVV10": 2.41, "PBEsol": 2.22, "HSE06": 3.15, "DD-PBE0": 4.03}}, "definitions": "A cell's barrier is the highest top on the lowest chain of hops found that takes the guest from its lowest site to a site at least 10 Å away, and counts from the lowest site. The search, in r²SCAN, pulled the guest from the low sites in many directions, ran elastic bands between some of them, converged the saddles that mattered, and relaxed to both sides of each. The other methods were run only at the first site and r²SCAN's one or two highest tops, so they can miss their own highest. It's that atom's own barrier, with no field and no other defect. The charge is the whole cell's, and the barrier has no correction for its images. The film's strain energy is that of its atoms as they stand, with the guest taken away, over the untouched film. Its lasting change compares the last site with the first, each emptied and relaxed. Two of the film's atoms count as bonded up to 0.33 Å over their covalent radii's sum, unless both are Si, Ge, B or P and they share two or more N, O or C neighbours. A bond is listed as broken or made only if their distance also changes by over 0.5 Å, and a metal's contacts with metals, Si or Ge aren't listed.", "this_charge's_mean_energy_over_the_stablest_at_mid-gap_eV": {"HSE06": 0.04}, "mean_barrier_eV": {"r²SCAN": 1.82, "r²SCAN+rVV10": 1.82, "PBEsol": 1.71, "HSE06": 1.82, "DD-PBE0": 1.82}, "methods_spread_percent_of_r²SCAN's": 6, "methods_agree_on_the_cells'_order": true, "rates": {"about": "log₁₀ of the rate a second of such a move, from each method's mean barrier, with an assumed prefactor of 10¹³ a second, no field, and the film and the charge unchanged. An error of 0.2 eV is 1.5 powers of ten at 400 °C.", "100 °C": {"r²SCAN": -11.6, "r²SCAN+rVV10": -11.6, "PBEsol": -10.1, "HSE06": -11.6, "DD-PBE0": -11.6, "r²SCAN's_slowest_and_fastest_cells": [-18.2, -4.8]}, "400 °C": {"r²SCAN": -0.6, "r²SCAN+rVV10": -0.6, "PBEsol": 0.2, "HSE06": -0.6, "DD-PBE0": -0.6, "r²SCAN's_slowest_and_fastest_cells": [-4.3, 3.1]}}, "by_cell": {"cell 1": {"search": "152 pulls and 2 bands met 49 sites and 14 converged saddles, in 5,487 force calls, of which the last 3,620 gained little or nothing.", "barrier_eV": {"r²SCAN": 1.32, "r²SCAN+rVV10": 1.31, "PBEsol": 1.18, "HSE06": 1.31, "DD-PBE0": 1.3}, "r²SCAN": {"lowest_site": {"film's_bonds_changed": {"broken": {"C–H": 1}, "made": {"C–H": 1}}, "neighbours_Å": "H 2.60, C 2.62, H 2.62, C 2.62, H 2.85, H 2.85", "guest's_Bader_charge_e": 1.53, "cell's_moment_μB": 1.0, "guest's_Hirshfeld_moment_μB": 0.15, "highest_filled_level": {"over_the_film's_valence_edge_eV": 0.48, "share_on_the_guest": 0.12}, "film's_strain_energy_eV": -0.64, "atoms_within_3.6_Å_of_the_guest_xyz": "H -0.86 2.24 -1.00; C -2.26 -1.26 0.42; H 0.97 -1.81 -1.63; C -1.47 -2.14 -0.36; H -0.71 -2.66 0.23; H 1.38 -0.29 -2.47; H -1.35 2.40 0.72; C -2.07 -1.04 1.84; C 0.84 -1.25 -2.56; H -1.81 1.12 2.14; C -0.61 -1.05 -2.85; C -0.98 2.94 -0.15; H 2.59 1.22 -1.22; H -3.04 -0.69 -0.09; H -0.69 1.07 -3.15; C -1.20 0.11 -3.21; H 1.23 -0.83 3.09; C -2.41 0.28 2.53; C 0.38 3.56 0.16"}, "highest_top": {"distance_from_the_lowest_site_Å": 4.8, "film's_bonds_changed_since_then": "none", "neighbours_Å": "H 2.33, H 2.35, H 2.45, C 2.46, H 2.47, H 2.57", "guest's_Bader_charge_e": 1.52, "cell's_moment_μB": 1.0, "guest's_Hirshfeld_moment_μB": 0.14, "film's_strain_energy_eV": 0.08, "atoms_within_3.6_Å_of_the_guest_xyz": "H 2.02 0.59 1.00; H -0.67 0.47 -2.20; H 0.93 2.26 -0.13; C -0.18 -1.14 2.18; H 0.13 -2.47 -0.02; H -0.32 2.24 1.21; C 2.34 -0.16 1.74; C 0.50 2.80 0.73; H -0.72 -2.05 1.98; C -1.07 -0.39 -2.77; C 1.30 -1.18 2.43; C -0.74 -0.09 2.94; C -0.37 -1.69 -2.55; H -2.11 -0.47 -2.46; C -0.18 -3.39 -0.54; H 0.74 2.31 -2.46; H 3.40 -0.88 0.01"}, "hops": [{"top_eV": 1.32, "neighbours_at_the_top_Å": "H 2.33, H 2.35, H 2.45, C 2.46, H 2.47, H 2.57", "next_site_eV": 0.51, "neighbours_there_Å": "H 2.37, H 2.43, H 2.49, H 2.59, C 2.60, C 2.61, H 2.71, H 2.77, H 2.80, C 2.84, H 2.85", "guest_moves_Å": 5.9, "film's_largest_move_Å": 0.4, "lesser_sites_passed": 4}, {"top_eV": 1.27, "neighbours_at_the_top_Å": "H 2.36, H 2.38, H 2.48, C 2.48, H 2.50, C 2.56, C 2.80, C 2.85", "next_site_eV": 0.01, "neighbours_there_Å": "H 2.24, H 2.57, C 2.57, C 2.58, C 2.67, H 2.79, C 2.80, C 2.88", "guest_moves_Å": 4.5, "film's_largest_move_Å": 0.8, "lesser_sites_passed": 2}, {"top_eV": 0.62, "neighbours_at_the_top_Å": "H 2.26, C 2.51, C 2.55, H 2.59, H 2.74, C 2.78, H 2.83, C 2.84", "next_site_eV": 0.0, "neighbours_there_Å": "H 2.60, C 2.62, H 2.62, C 2.62, H 2.85, H 2.85", "guest_moves_Å": 2.7, "film's_largest_move_Å": 1.3}], "film's_bonds_changed_at_the_end": "none", "lasting_change_in_the_film_eV": 0.0}}, "cell 2": {"search": "139 pulls and 7 bands met 37 sites and 6 converged saddles, in 4,792 force calls, of which the last 3,680 gained little or nothing.", "barrier_eV": {"r²SCAN": 2.31, "r²SCAN+rVV10": 2.32, "PBEsol": 2.24, "HSE06": 2.33, "DD-PBE0": 2.34}, "r²SCAN": {"lowest_site": {"film's_bonds_changed": {"broken": {"C–H": 1}, "made": {"C–H": 1}}, "neighbours_Å": "H 2.44, C 2.61, C 2.73, C 2.81, C 2.84, C 3.02, C 3.07, C 3.08", "guest's_Bader_charge_e": 1.55, "cell's_moment_μB": 1.0, "guest's_Hirshfeld_moment_μB": 0.05, "film's_strain_energy_eV": -0.23, "atoms_within_3.6_Å_of_the_guest_xyz": "H 0.06 2.37 0.59; C -1.76 -1.92 0.22; C -2.56 -0.77 0.55; C 0.12 2.74 -0.44; C -1.26 -0.16 2.50; C -0.68 -1.50 2.31; C -1.01 -2.41 1.33; C -2.40 0.03 1.69; C -2.29 1.92 -0.44; C -1.27 -0.43 -2.76; C -2.72 0.86 -1.15; C -1.59 -2.57 -1.18; H -0.57 -2.97 -1.22; C -1.30 2.93 -1.02; H 1.38 -2.88 1.30; C -2.33 0.64 -2.58; H 2.65 2.30 0.58; C -1.86 -1.79 -2.48; C 1.32 3.25 -0.80; C -3.56 -0.24 -0.45"}, "highest_top": {"distance_from_the_lowest_site_Å": 5.7, "film's_bonds_changed_since_then": "none", "neighbours_Å": "H 2.12, H 2.12, H 2.14, H 2.21, H 2.59, C 2.72, H 2.82", "guest's_Bader_charge_e": 1.53, "cell's_moment_μB": 1.0, "guest's_Hirshfeld_moment_μB": 0.08, "film's_strain_energy_eV": 0.52, "atoms_within_3.6_Å_of_the_guest_xyz": "H -1.69 -0.40 1.22; H 0.40 -2.07 0.26; H -1.34 1.16 -1.19; H 0.96 1.54 -1.27; H 2.37 -0.83 0.64; C -2.45 -0.79 -0.89; C -2.46 -1.00 0.65; H 1.26 2.24 1.17; C -1.36 2.25 -1.29; C 0.73 -2.66 1.12; H 0.53 -2.17 2.08; H 2.83 1.15 -0.64; C 0.94 2.59 -1.58; H -0.08 0.65 -3.11; H -1.12 2.90 0.86; C -0.88 3.22 -0.17; C -2.22 -2.03 -1.59; H -2.67 1.40 1.77; C 2.99 -1.74 0.58; C -2.24 -2.48 1.13; C 0.65 3.50 -0.43"}, "hops": [{"top_eV": 2.31, "neighbours_at_the_top_Å": "H 2.12, H 2.12, H 2.14, H 2.21, H 2.59, C 2.72, H 2.82", "next_site_eV": 0.15, "neighbours_there_Å": "C 2.63, C 2.64, C 2.70, H 2.74, H 2.84, C 3.18, C 3.21", "guest_moves_Å": 7.8, "film's_largest_move_Å": 0.9, "lesser_sites_passed": 2}, {"top_eV": 0.59, "neighbours_at_the_top_Å": "C 2.47, H 2.57, H 2.65", "next_site_eV": 0.0, "neighbours_there_Å": "H 2.44, C 2.61, C 2.73, C 2.81, C 2.84, C 3.02, C 3.07, C 3.08", "guest_moves_Å": 3.2, "film's_largest_move_Å": 0.9}], "film's_bonds_changed_at_the_end": "none", "lasting_change_in_the_film_eV": 0.0}}}, "doubts": ["Some of these results are doubtful; see the notes after them."], "notes_on_the_results": {"doubts": ["At the highest top in cell 2, in r²SCAN, r²SCAN+rVV10 and PBEsol, an electron lies in the film, away from the guest.", "At the highest top in cell 2, in HSE06 and DD-PBE0, much of the spin lies in the film, away from the guest."]}, "run_times": ["further relaxations at one charge, in r²SCAN at the searches' cutoff, in our DFT code, 2 runs (151 atoms): 89 to 112 s each on one H100.", "a stretch of the search for hops, in r²SCAN at the searches' cutoff, in our DFT code, 2 runs (151 atoms): 822 to 890 s each on one H100.", "single points in r²SCAN, with the search for lower states, in our DFT code, 6 runs (150 to 151 atoms): 137 to 581 s each on 8 vCPUs (AMD EPYC 9755).", "single points in r²SCAN, then r²SCAN+rVV10, then PBEsol, with the search for lower states, in our DFT code, 5 runs (151 atoms): 164 to 301 s each on 8 vCPUs (AMD EPYC 9755).", "single points in HSE06, then DD-PBE0, with the search for lower states, in our DFT code, 5 runs (151 atoms): 23 to 43 s each on one H100.", "relaxations of the film with the guest taken out, in r²SCAN at the searches' cutoff, in our DFT code, 2 runs (150 atoms): 167 to 195 s each on 4 vCPUs (AMD EPYC 9755)."]}